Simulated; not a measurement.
{"formula": "K2Cu2IrO6", "space_group": "R-3m", "property": "orbital make-up of the electronic states", "method": {"name": "r²SCAN+U (U = 3 eV on Cu), with Löwdin's projections of the states", "program": "our DFT code", "known_error": "In our tests on eleven compounds of Cr to Ni, VASP's U, which acts on other orbitals than our DFT code's, gave the d states 1 to 9 points more of the valence edge, in one made the lowest empty state another band's, and moved the d states' centre up by up to 0.4 eV and the anion's p down by up to 0.6 in the five where those were compared, while another choice of orbitals often changes a share by 10 to 60% of itself."}, "notes": ["Our DFT code projects the states on free atoms' orbitals, made orthogonal by Löwdin's method, and our own script averages over energy, so counts and shares are approximate.", "A shell's centre is the mean energy of the middle 80% of its filled states, over all its element's atoms, and its marks are the means around their 10% and 90% points. Its count includes its share of the bonds, so a formally empty shell has one too.", "What a shell has below the lowest energy that is counted, as in the 2s bands of N, O and F, is left out, so its count can be short.", "Energies are from the Fermi level, and states are counted down to −12 eV, or −17 for K 3p. A shell may have gaps between its marks, so its centre is a mean and needn't be a level. Weight in a distant band can pull a mark far out, and the centre too.", "The U lowers the filled states of the shell that it acts on and raises the empty ones, so these figures depend on its size.", "Densities of states are of both spins, and are converged to about 5%, except beside narrow peaks and in dips. Those at the Fermi level are averaged over about 0.1 eV, so beside a steep edge they take in its tail.", "The empty d shell of K isn't projected on, though those of Ca, Sr and Ba are. So the other atoms' figures take in part of that weight, and can read up to about a fifth higher than they would beside one of those three.", "The rest of the states lies in shells that aren't named, such as most elements' outer s, or in no orbital, as between the atoms. Most metals' empty p shells aren't projected on, so their neighbours' counts and shares take in part of that weight.", "These states are calculated without spin–orbit coupling, which would split Ir 5d.", "The remaining notes are on the crystal's structure and ground state.", "r²SCAN+U can choose the wrong magnetic order, or give one to a crystal that really has none."], "caution": "The crystal's structure or ground state is in some doubt; see the notes after the results.", "values": {"filled_shells": {"K 3p": {"electrons_per_atom": 6.0, "centre_eV": -12.73, "lower_mark_eV": -12.8, "upper_mark_eV": -12.6}, "Cu 3d": {"electrons_per_atom": 9.4, "centre_eV": -3.23, "lower_mark_eV": -5.4, "upper_mark_eV": -1.2}, "Ir 5d": {"electrons_per_atom": 6.0, "centre_eV": -5.24, "lower_mark_eV": -7.4, "upper_mark_eV": -0.6}, "O 2p": {"electrons_per_atom": 4.9, "centre_eV": -3.46, "lower_mark_eV": -6.8, "upper_mark_eV": -0.9}}, "states_at_the_fermi_level_per_eV_per_atom": 0.36, "mean_states_per_eV_per_atom_in_ranges_from_the_fermi_level": {"−1.5 to 0 eV": 0.53, "−0.3 to 0 eV": 0.78, "0 to 0.3 eV": 0.23, "0 to 1.5 eV": 0.3}, "shares_at_the_fermi_level_percent": {"O 2p": 52, "Ir 5d": 31, "Cu 3d": 13, "the rest": 5}, "states_at_the_fermi_level_per_eV_per_atom_of_its_element": {"Cu 3d": 0.25, "Ir 5d": 1.22, "O 2p": 0.34}}, "structure": {"cell": {"a": 5.776, "c": 16.256}, "sites": [["K", "6c", 0, 0, 0.2125], ["Cu", "6c", 0, 0, 0.3986], ["Ir", "3a", 0, 0, 0], ["O", "18h", 0.1516, 0.8484, 0.071]], "relaxed_in": "r²SCAN+U (U = 3 eV on Cu)", "starting_structure": "a calculated one from the Alexandria database"}, "ground_state": {"method": "r²SCAN+U", "program": "our DFT code", "energy_above_hull_meV_per_atom": 123, "magnetic_order": "antiferromagnetic"}, "notes_on_the_results": {"notes": ["Within 1.5 eV of the Fermi level the density of states, per eV and atom and averaged over about 0.1 eV, is highest (1.00) at +0.60 eV. It stays above half of that from +0.48 to +0.88 eV. Within 1.5 eV of the Fermi level it is lowest (0.000) at the upper end of that range.", "The remaining notes are on the crystal's structure and ground state.", "The electrons with a U may settle in several states, and this is the lowest that a search found in this cell.", "The crystal comes out as a metal with its U, which suits insulators: a U favours moments, and an order of charges or orbitals that would open a gap can be missed.", "Spin–orbit coupling takes the ground state's density of states at the Fermi level from 0.36 to 0.49 per eV per atom."]}, "run_times": {"this_property": ["Our DFT code, r²SCAN+U single point with density of states (11 atoms, 8×8×8 k-mesh, 14×14×14 k-mesh for the density of states, spin-polarised): 1.9 min on 16 vCPUs (Intel Xeon)."]}}